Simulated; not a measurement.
{"formula": "FeCr2O4", "space_group": "I4_1/amd", "property": "relaxed structure and ground state", "method": {"name": "PBE+U (U = 3.5 eV on Fe and 2.8 eV on Cr)", "program": "dft", "in_general": "The crystal is relaxed with density functional theory in a plane-wave PAW code, using PBE+U, with spin. That is PBE, a GGA functional, with Dudarev's U of 2.4 eV on V, 2.8 eV on Cr, 3.9 eV on Mn, 3.5 eV on Fe, 3.32 eV on Co, 6.2 eV on Ni, 4.38 eV on Mo and 6.2 eV on W. DFT starts from a learned potential's guess (PET-MAD or PET-OMat) where that lies near the starting structure, and from the starting structure too where the guess goes far. A few collinear magnetic orders are tried wherever a moment survives, and the relaxation keeps the starting symmetry unless such an order, or an order of the orbitals, lowers it. All this is at 0 K, for perfectly ordered crystals, without zero-point energy, spin–orbit coupling or long-range dispersion forces. Each U acts on the metal's d orbitals, made orthogonal to its neighbours' orbitals. The values are those that Wang et al. use (2021, Sci. Rep. 11, 15496), but we refitted V's, Cr's and Fe's to measured enthalpies, since theirs act on other orbitals and are too strong on these. With a U the d electrons can settle in several states. So where a magnetic ion's electrons have a choice of orbitals, or a magnet has little or no gap, the DFT code searches for the lowest state within the cell. Where its orbitals have less symmetry than the crystal, the atoms are free to follow.", "caveats": ["The reference energies of O₂, F₂, Cl₂ and each metal with a U, and most values of U, were fitted to measured formation enthalpies, which may have included this crystal's."]}, "caution": "Some of these results are doubtful; see the notes after them.", "structure": {"origin_choice": 2, "cell": {"a": 5.963, "c": 8.593}, "sites": [["Fe", "4a", 0, 0.75, 0.125], ["Cr", "8d", 0, 0, 0.5], ["O", "16h", 0, 0.0237, 0.2656]], "relaxed_in": "PBE+U (U = 3.5 eV on Fe and 2.8 eV on Cr)", "starting_structure": "a measured one from the Crystallography Open Database", "before_relaxation": {"space_group": "Fd-3m", "origin_choice": 2, "cell": {"a": 8.376}, "sites": [["Fe", "8a", 0.125, 0.125, 0.125], ["Cr", "16d", 0.5, 0.5, 0.5], ["O", "32e", 0.2627, 0.2627, 0.2627]]}}, "values": {"volume_Å3_per_atom": 10.91, "density_g_per_cm3": 4.87, "formation_energy_eV_per_atom": -2.174, "band_gap_eV": 1.95, "least_direct_gap_eV": 1.99, "magnetic_order": "ferrimagnetic", "net_spin_moment_μB_per_formula_unit": 2.0, "largest_atomic_spin_moment_μB": 3.3}, "measured": ["Measured at an unlisted temperature, in space group Fd-3m: a = 8.376 Å (Lenaz et al., Physics and Chemistry of Minerals, 2004; COD 9007325). The relaxed volume is 4.0% larger. The relaxed crystal is less symmetric than the measured one: its cell's shape differs by strains of up to 1.2%, and its atoms are displaced by up to 0.03 Å."], "notes_on_the_results": {"notes": ["Relaxed FeCr₂O₄: space group I4_1/amd, 14 atoms in the primitive cell, 10.91 Å³ per atom, 4.87 g/cm³", "The crystal began in space group Fd-3m with 14 atoms in the primitive cell, and lost some of that symmetry.", "Neighbours: Fe has 4 O at 2.03 Å [FeO₄ tetrahedron]. Cr has 6 O at 2.02 Å [CrO₆ octahedron, angles 83 to 97°]. O has 3 Cr at 2.02 Å and 1 Fe at 2.03 Å. The shortest Cr–Cr distance is 2.98 Å, Fe–Cr 3.50 Å and Fe–Fe 3.68 Å.", "Formation energy: −2.174 eV per atom, from Fe's fitted energy, Cr's fitted energy and O₂'s fitted energy.", "Magnetism: ferrimagnetic, with a net moment of 2.00 μB per formula unit (μ₀M = 0.305 T). Spins are parallel out to 3.01 Å, and opposed in all of the Cr–Fe pairs at 3.50 Å and in all at 3.55 Å. The moments within atomic spheres, whose radii are about 0.4 of each atom's shortest bond and so grow with it, are Fe −3.30, Cr 2.48, O −0.06 μB.", "This is the lowest state found from 13 collinear starts. On the structure relaxed from parallel spins, rougher runs with fewer k-points give the states these energies in meV per Fe or Cr atom, by the share of pairs that are opposed: this order (none of Cr–Cr at 2.98 Å, none at 3.02 Å, all of Cr–Fe at 3.51 Å and none of Fe–Fe at 3.68 Å), −29; half of Cr–Cr at 2.98 Å, half at 3.02 Å, 3/4 of Cr–Fe at 3.51 Å and none of Fe–Fe at 3.68 Å, −25; none of Cr–Cr at 2.98 Å, half at 3.02 Å, 3/4 of Cr–Fe at 3.51 Å and half of Fe–Fe at 3.68 Å, −23; all of Cr–Cr at 2.98 Å, half at 3.02 Å, half of Cr–Fe at 3.51 Å and all of Fe–Fe at 3.68 Å, −23; parallel, 0. With each relaxed and with the full k-points, this state lies 30 meV per Fe or Cr atom below parallel spins. The list leaves out further states, from −21 up.", "Occupations of the d shells' natural orbitals, out of 1 for each spin, with U = 2.8 eV on Cr and 3.5 eV on Fe: Fe, majority 1.00, 0.99 × 4 and minority 0.98, 0.10 × 2, 0.07, 0.04; Cr, majority 0.99 × 3, 0.34, 0.33 and minority 0.24, 0.23, 0.09, 0.08 × 2.", "These electrons may settle in several states, and this is the lowest that a search found in this cell. Their orbitals have less symmetry than the starting structure, and the atoms were free to follow. A run that starts from free atoms' orbitals, with high parallel spins, ends instead in a metal. That lies 105 meV per atom above the lowest state that a search of the orbitals finds, with both on a starting guess that a learned potential had relaxed and DFT hadn't.", "Band gap (PBE+U): 1.95 eV, indirect, from a point near k = (0.62, 0, 0) to a point near k = (0.48, 0.48, 0). Both edges belong to the majority spin. The least direct gap within one spin is 1.99 eV, at a point near k = (0.48, 0.48, 0). Here k is in the reciprocal axes of the conventional cell."]}, "run_times": {"this_calculation": ["PBE+U single point, 26 runs: from 7 s to 41 s (both of those: 14 atoms, 4×4×4 k-mesh, spin-polarised) on 4 vCPUs, summing to 8.0 min.", "PBE+U search for the lowest filling of the orbitals, 3 runs (14 atoms, 16 k-points, spin-polarised, light settings): 4 s to 1.8 min each on 4 vCPUs (Intel Xeon), summing to 2.9 min.", "PBE+U relaxation, 4 runs (14 atoms, spin-polarised): from 51 s (75 k-points, 4 steps) to 2.7 min (75 k-points, 9 steps) on 4 vCPUs (Intel Xeon), summing to 5.8 min.", "PBE+U relaxation, 3 runs (spin-polarised): from 9 s (14 atoms, 245 k-points, 2 steps) to 2.5 min (28 atoms, 36 k-points, 5 steps) on 16 vCPUs, summing to 2.9 min.", "PBE+U single point with band energies, 4 runs (14 atoms, 245 k-points, spin-polarised): from 18 s (bands at 7 k-points) to 37 s (bands at 61 k-points) on 4 vCPUs, summing to 1.7 min.", "Together these used 2.0 vCPU-hours."]}}